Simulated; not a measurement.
{"reaction": "W(CO)5(py) → W(CO)4(py) + CO", "what": "Loss of CO from pentacarbonyl(pyridine)tungsten as a neutral molecule, in the gas", "ligands": {"CO": "carbonyl", "py": "pyridine"}, "about": "Each species is calculated as one uncharged molecule in vacuum, in its lowest form found, whatever its form in a real solid, liquid or vapour. Molecules are chosen to fill series, and some have never been made.", "series": ["Loss of CO from M(CO)5(py) as a neutral molecule, in the gas", "Loss of CO from W(CO)5Z (Z neutral) as a neutral molecule, in the gas"], "method": {"program": "The DFT code, in Gaussian basis sets, with all electrons and scalar relativity (X2C).", "structures": "Shapes, conformers and spins were searched with the learned potential OrbMol-v2. The lowest few of each spin were then relaxed in PBE0-D3(BJ), which also gave the harmonic vibrations. That used x2c-TZVPPall on C and H, and the energies' basis on other atoms.", "energies": "Single points on those structures, each with a search for lower electronic states, in x2c-TZVPPall (quadruple zeta from K on) with added diffuse functions, and with no counterpoise correction. Open shells are unrestricted, and so is a singlet where that lowers it. Each species has the spin that is lowest in ωB97M-V, which is the main method. ωB97M(2) is a double hybrid. Its second-order term can fail badly for a partly filled d shell, above all in the first row.", "CCSD(T)": "On restricted Hartree–Fock orbitals, in x2c-TZVPPall, plus MP2's change on going to x2c-QZVPPall with added diffuse functions. Hf to Hg instead have cc-pwCVTZ-PP and cc-pwCVQZ-PP, with core potentials. The valence is correlated, with any shells just under it, and the rest is frozen. It isn't extrapolated to a complete basis.", "thermal_terms": "An ideal gas at 1 bar, of rigid rotors with PBE0-D3(BJ)'s unscaled harmonic vibrations. The entropy of modes under about 100 cm⁻¹ is damped by Grimme's formula. Only one conformer counts, so entropies and free energies of floppy molecules are rough. All the methods share these terms, and the spin–orbit shift.", "charges_and_bond_orders": "Intrinsic charges and spin populations come from the DFT code's own form of intrinsic atomic orbitals, and bond orders are Wiberg–Mayer indices in similar orbitals.", "spin_orbit_coupling": "Its shift is that of self-consistent two-component PBE0, in a triple-zeta basis with spin–orbit core potentials on heavy atoms. A light degenerate radical has its first-order lowering instead, and a free F, Cl or Br atom has its hydride's shift plus that lowering (an atom's from the DFT code's built-in PBE atom)."}, "check_against_measurements": "On 25 measured binding enthalpies of neutral ligands (mostly CO on transition metals, and amines and ethers on group 13), ωB97M-V is off by a mean of 13 kJ/mol (12%), and misses the marks that were set beforehand. Its changes between like molecules are 52% off, and 23 of the 27 clear ones have the right sign. The other methods' mean errors are PBE0-D3(BJ) 14% (a miss), r²SCAN-D4 17% (a miss), ωB97M(2) 27% (a miss), CCSD(T) 9.9% on 18. CCSD(T)'s leaves out 2 cases with a free Cu atom or opposed spins, withheld by a rule made after this check showed that such values can be far off.", "check_of_the_search": "Of 139 random reactions that were searched again, with 2.5 times the effort and other random starts, 0 of 263 species and 2 of 32 saddles came out over 4 kJ/mol lower. The largest fall in a barrier was 41 kJ/mol (13%). The reaction enthalpies moved by a mean of 0.1 kJ/mol (0.04%). That leaves out 1 whose repeat hadn't ended.", "products_less_reactants": {"enthalpy_at_298_K_kJ_per_mol": {"ωB97M-V": 166.2, "PBE0-D3(BJ)": 184.3, "r²SCAN-D4": 189.1, "ωB97M(2)": 177.1, "CCSD(T)": 165.3}, "agreement": "The 5 values agree on its sign. They span 24 kJ/mol, or 14% of ωB97M-V's.", "its_parts_kJ_per_mol": {"ωB97M-V electronic energy": 172.8, "spin–orbit shift": -0.7, "PBE0-D3(BJ) zero-point energy": -8.0, "heating to 298 K": 2.1}, "PBE0-D3(BJ)_entropy_at_298_K_J_per_mol_K": 163, "ωB97M-V_Gibbs_energy_at_1_bar_kJ_per_mol": {"298 K": 118, "500 K": 83, "700 K": 49}, "D3(BJ)_dispersion's_part_of_PBE0's_value_kJ_per_mol": 12.5}, "the_broken_bond_in_PBE0-D3(BJ)": {"ligand": "CO", "distances_Å": {"W–C": 2.036}, "bond_order": 0.86, "relaxed_force_constant_N_per_m": 244, "ligand's_intrinsic_charge_e": -0.08, "ligand's_Bader_charge_e": -0.31, "electronic_energy_to_part_the_unrelaxed_fragments_kJ_per_mol": 222, "their_relaxation_afterwards_kJ_per_mol": {"the rest": -29, "the ligand": -2}}, "ceilings_on_the_rate": {"method": "A rough ceiling, as no path was searched: the equilibrium constant, times the rate at which the two products would rejoin if every collision of hard spheres 5 Å across did so, and at most kT/h. A barrier to rejoining, a change of spin or the need to line up makes the real rate lower, perhaps by powers of ten. It's the forward rate alone, in the high-pressure limit, so a small molecule at a reactor's pressure can be far slower, and a surface far faster. The rates aren't checked against measurements, and an error of 10 kJ/mol changes one 8-fold at 300 °C. The methods share their entropies, whose error can be tenfold too, and isn't in the spread.", "200 °C": {"log10_of_the_rate_per_s": {"ωB97M-V": 0.2, "PBE0-D3(BJ)": -1.8, "r²SCAN-D4": -2.3, "ωB97M(2)": -1.0, "CCSD(T)": 0.3}, "spread_across_methods_in_powers_of_ten": 2.6, "in_ωB97M-V": {"set_by": "the products' parting", "ΔH_kJ_per_mol": 165, "log10_of_the_prefactor_of_exp(−ΔH/RT)_per_s": 18.4}}, "300 °C": {"log10_of_the_rate_per_s": {"ωB97M-V": 3.4, "PBE0-D3(BJ)": 1.7, "r²SCAN-D4": 1.3, "ωB97M(2)": 2.4, "CCSD(T)": 3.5}, "spread_across_methods_in_powers_of_ten": 2.2, "in_ωB97M-V": {"set_by": "the products' parting", "ΔH_kJ_per_mol": 164, "log10_of_the_prefactor_of_exp(−ΔH/RT)_per_s": 18.3}}, "400 °C": {"log10_of_the_rate_per_s": {"ωB97M-V": 5.6, "PBE0-D3(BJ)": 4.2, "r²SCAN-D4": 3.9, "ωB97M(2)": 4.8, "CCSD(T)": 5.7}, "spread_across_methods_in_powers_of_ten": 1.8, "in_ωB97M-V": {"set_by": "the products' parting", "ΔH_kJ_per_mol": 163, "log10_of_the_prefactor_of_exp(−ΔH/RT)_per_s": 18.3}}}, "species": [{"species": "W(CO)5(py)", "name": "pentacarbonyl(pyridine)tungsten", "formula": "C10H5NO5W", "spin": "singlet", "spins_tried": ["singlet", "triplet", "quintet"], "starts_relaxed": {"by the learned potential": 38, "by DFT, until clearly higher": 4}, "in_PBE0-D3(BJ)": {"bonds_to_the_centre": [{"ligand": "CO", "count": 1, "distances_Å": {"W–C": 1.978}, "bond_order": 1.06, "relaxed_force_constant_N_per_m": 327, "ligand's_intrinsic_charge_e": -0.1}, {"ligand": "CO", "count": 4, "distances_Å": {"W–C": 2.036}, "bond_order": 0.86, "relaxed_force_constant_N_per_m": 244, "ligand's_intrinsic_charge_e": -0.08}, {"ligand": "py", "count": 1, "distances_Å": {"W–N": 2.276}, "bond_order": 0.34, "relaxed_force_constant_N_per_m": 130, "ligand's_intrinsic_charge_e": 0.19}], "angles_degrees": {"C–W–C": [89, 90, 178], "C–W–N": [91, 180]}, "centre's_charge_e": {"intrinsic": 0.24, "Bader": 1.56}, "dipole_moment_D": 7.98, "highest_filled_level_eV": -6.08, "orbital_gap_eV": 3.92, "zero_point_energy_kJ_per_mol": 349.5, "entropy_at_298_K_J_per_mol_K": 555, "strongest_harmonic_infrared_bands_[cm⁻¹,km/mol]": [[396, 118], [608, 82], [632, 61], [2043, 5853], [2171, 198]], "atoms_Å": "W 0.000 0.000 0.000; C 1.793 0.184 -0.815; O 2.834 0.292 -1.289; C -0.691 -0.694 -1.785; O -1.038 -1.082 -2.802; C 0.771 0.702 1.748; O 1.241 1.102 2.710; C 0.494 -1.896 0.554; O 0.808 -2.955 0.844; C -0.416 1.903 -0.589; O -0.610 2.976 -0.935; C -2.581 0.757 1.704; C -3.827 0.667 2.291; C -4.587 -0.472 2.087; C -4.059 -1.479 1.296; C -2.804 -1.311 0.745; N -2.062 -0.212 0.938; H -1.963 1.634 1.844; H -4.187 1.486 2.899; H -5.568 -0.573 2.533; H -4.606 -2.391 1.102; H -2.363 -2.078 0.124"}}, {"species": "W(CO)4(py)", "name": "tetracarbonyl(pyridine)tungsten", "formula": "C9H5NO4W", "spin": "singlet", "spins_tried": ["singlet", "triplet", "quintet"], "starts_relaxed": {"by the learned potential": 58, "by DFT, until clearly higher": 9}, "in_PBE0-D3(BJ)": {"bonds_to_the_centre": [{"ligand": "CO", "count": 1, "distances_Å": {"W–C": 1.917}, "bond_order": 1.33, "relaxed_force_constant_N_per_m": 400, "ligand's_intrinsic_charge_e": -0.1}, {"ligand": "CO", "count": 2, "distances_Å": {"W–C": 2.02}, "bond_order": 0.93, "relaxed_force_constant_N_per_m": 252, "ligand's_intrinsic_charge_e": -0.13}, {"ligand": "CO", "count": 1, "distances_Å": {"W–C": 1.959}, "bond_order": 1.13, "relaxed_force_constant_N_per_m": 334, "ligand's_intrinsic_charge_e": -0.12}, {"ligand": "py", "count": 1, "distances_Å": {"W–N": 2.247}, "bond_order": 0.35, "relaxed_force_constant_N_per_m": 128, "ligand's_intrinsic_charge_e": 0.19}], "angles_degrees": {"C–W–C": [85, 87, 169], "C–W–N": [95, 111, 162]}, "centre's_charge_e": {"intrinsic": 0.3, "Bader": 1.47}, "dipole_moment_D": 10.43, "highest_filled_level_eV": -5.79, "orbital_gap_eV": 3.06, "zero_point_energy_kJ_per_mol": 328.1, "entropy_at_298_K_J_per_mol_K": 521, "strongest_harmonic_infrared_bands_[cm⁻¹,km/mol]": [[406, 69], [1997, 1315], [2009, 2409], [2020, 753], [2127, 430]], "atoms_Å": "W 0.000 0.000 0.000; C 1.112 -1.361 -0.766; O 1.762 -2.184 -1.251; C -0.909 -1.483 1.026; O -1.306 -2.369 1.638; C 1.258 0.054 1.501; O 1.978 0.110 2.398; C 1.234 1.338 -0.875; O 2.035 2.026 -1.324; C -2.913 -0.234 -1.202; C -4.043 0.068 -1.933; C -3.994 1.108 -2.846; C -2.806 1.805 -2.992; C -1.718 1.441 -2.225; N -1.756 0.437 -1.332; H -2.913 -1.044 -0.486; H -4.943 -0.512 -1.784; H -4.864 1.368 -3.437; H -2.711 2.621 -3.695; H -0.772 1.955 -2.321"}}, {"species": "CO", "name": "carbon monoxide", "formula": "CO", "smiles": "[C-]#[O+]", "spin": "singlet"}], "run_times": ["search over shapes, conformers and spins, with the learned potential OrbMol-v2, 3 runs (2 to 22 atoms): 11 to 253 s each on 4 vCPUs (AMD EPYC, Intel Xeon).", "PBE0-D3(BJ) relaxations and vibrations, in the DFT code, 2 runs (20 to 22 atoms): 1,594 to 2,590 s each on 16 vCPUs (AMD EPYC).", "single points in four functionals, with PBE0's charges and bond orders, in the DFT code, 2 runs (20 to 22 atoms): 248 to 432 s each on 16 vCPUs (AMD EPYC).", "PBE0-D3(BJ) relaxations and vibrations, in the DFT code (2 atoms): 6 s on 4 vCPUs (AMD EPYC).", "single points in four functionals, with PBE0's charges and bond orders, in the DFT code (2 atoms): 9 s on 4 vCPUs (AMD EPYC).", "PBE0 single points without and with spin–orbit coupling, in the DFT code, 2 runs (20 to 22 atoms): 42 to 59 s each on 8 vCPUs (AMD EPYC).", "CCSD(T) in a triple-zeta basis, and MP2 in a quadruple-zeta one, in the DFT code, 2 runs (20 to 22 atoms): 59 to 92 s each on one H200.", "PBE0 single points without and with spin–orbit coupling, in the DFT code (2 atoms): 3 s on 4 vCPUs (AMD EPYC).", "CCSD(T) in a triple-zeta basis, and MP2 in a quadruple-zeta one, in the DFT code (2 atoms): 3 s on 4 vCPUs (AMD EPYC).", "PBE0-D3(BJ) single points of the two unrelaxed fragments, in the DFT code (20 atoms): 83 s on 8 vCPUs (AMD EPYC)."]}